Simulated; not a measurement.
{"material": "amorphous SiO₂/largely crystalline HfO₂ with an oxide layer of 75% Sr and 25% Mo", "family": "dipole layers between amorphous silica and largely crystalline hafnia", "design": {"dopant": "Sr", "codopant": "Mo", "share": 25}, "added_cations_1e14_per_cm2": {"Mo": 1.81, "Sr": 5.44}, "method": "Learned potentials made this structure. NEP89 quenched the two films, and PET-MAD relaxed them, and then, with every mass set to 25 u, melted the middle of the stack at 5000 K, held it at 3200 K for 4.5 ps, cooled it to 1400 K in 9 ps and then to 100 K, and relaxed it. r²SCAN at 500 eV (PAW, Γ point, dipole correction) then relaxed it for up to 12 steps, towards 0.12 eV/Å. Atoms tagged 0 stayed where the potentials put them, and those tagged 2 moved as one body. The undoped stacks' and crystalline oxides' values were calculated beforehand in the DFT code, with the same PAW files. A threshold shift is the vacuum step of a blank, which is the same stack with a layer of HfO₂, less this stack's.", "check_against_measurements": "This method missed its check: for six elements, differences between mean shifts were 0.32 V off, where 0.25 was allowed and predicting no change gives 0.44. That supports a large change's direction, and not its size. The other quantities are unchecked. No measured shift was compared for Mo. Measured with Sr alone, in other stacks: the most negative of five caps of unknown dose (Kirsch et al., Applied Physics Letters, 2008), whose shifts were 0.25 to 0.6 V in size (Sivasubramani et al., VLSI Symposium 2007).", "limits": "There is no silicon channel, gate metal or fixed charge, and the layer was put at the interface by hand. The potentials have no explicit long-range electrostatics. PET-MAD's energies favour large dipoles more than r²SCAN's do, so it probably exaggerates differences between layers. The slab's free faces can set its gap. The melt's height is fixed by an assumed volume for each oxide, which the added thickness mostly repeats.", "note": "This is one small glass. Its step scatters from glass to glass by 0.6 to 1.2 V, depending on the layer, so only the mean of many is a prediction. A state's shares are as the DFT code divides it among the atoms, and another division would give other shares.", "zero_of_the_shifts": "The blank only adds HfO₂ to HfO₂, which should shift nothing, yet its vacuum step lies 0.26 ± 0.05 V from that of the stack with no layer, for an unknown cause. So the zero of these shifts is unsure by about that much, and those from the blank were mostly more negative than the measured ones.", "threshold_shift_of_all_cells_V": {"mean": -0.851, "standard_error": 0.081, "cells": 127, "mean_from_the_stack_with_no_layer": -0.588}, "r2SCAN": {"vacuum_step_hafnia_less_silica_eV": -0.269, "slab_gap_eV": 3.486, "highest_filled_state_shares": {"Si": 0.0, "O": 0.94, "Hf": 0.04, "Sr": 0.01, "Mo": 0.0}, "lowest_empty_state_shares": {"Si": 0.0, "O": 0.4, "Hf": 0.05, "Sr": 0.01, "Mo": 0.54}, "threshold_shift_V": -1.271, "largest_force_left_eV_per_angstrom": 0.11, "dopants": {"Mo": {"effective_coordination_number": 3.89, "oxygen_bond_angstrom": 1.77, "share_of_its_oxygens_on_Si": 0.12, "share_of_its_oxygens_on_Hf": 0.25}, "Sr": {"effective_coordination_number": 4.69, "oxygen_bond_angstrom": 2.478, "share_of_its_oxygens_on_Si": 0.26, "share_of_its_oxygens_on_Hf": 0.65}}, "Si_O_Si_bridges": 44, "oxygens_on_one_Si": 8, "O_O_bonds": 0}, "structure_from_the_learned_potentials": {"cell_angstrom": [10.5, 10.5, 30.0], "elements": "Si O Si O O O O Si Si Si O Si Si O O O O O Si O O O Si Si O O Si O O Si Si O Si O O O O O Si O O Si O O O O O Si Si O O O O Si Si O O O O O O Si Si O O O O Si O Si O O O Hf Hf O Hf Hf O Hf Hf O O O O O O O O O Hf Hf Hf O O O O O O O Hf Hf Hf Hf O O O O Hf O O O Hf O O Hf O O O O O Hf O O O O O Hf O O O O Hf O Hf Hf Hf Hf O O O O O Hf O Sr O O O Sr Sr Sr O O Mo Sr O O O O Sr O Mo O", "tags": "11111001000011011001110101010110000100111000010100101100000111001011101122211121121121111122211112121112121211111212221211212212111211111211122111111111111111111111", "positions_angstrom": [[6.324, 6.909, 9.698], [0.471, 8.807, 16.78], [1.478, 4.341, 10.683], [3.386, 1.429, 12.22], [7.132, 0.367, 9.857], [4.228, 0.771, 6.13], [3.615, 0.023, 8.485], [0.134, 6.861, 10.26], [8.544, 1.323, 6.246], [1.654, 8.799, 6.75], [7.317, 7.693, 6.227], [6.32, 3.353, 6.282], [8.011, 7.546, 11.895], [7.187, 3.054, 10.221], [10.498, 6.438, 8.671], [6.917, 6.507, 11.159], [9.249, 7.484, 10.853], [3.289, 8.769, 6.581], [4.272, 9.977, 7.1], [6.31, 8.496, 9.491], [0.707, 0.761, 12.326], [4.106, 5.362, 16.656], [1.027, 1.058, 5.961], [5.858, 2.985, 9.308], [3.034, 5.487, 8.147], [4.744, 2.021, 9.996], [7.544, 6.204, 6.87], [1.391, 7.727, 10.639], [8.376, 9.32, 8.11], [4.768, 1.213, 11.397], [7.423, 2.68, 11.807], [3.107, 3.1, 7.256], [0.102, 6.146, 7.092], [7.594, 2.522, 5.697], [7.888, 10.376, 5.83], [8.747, 1.788, 11.983], [9.104, 5.886, 6.563], [1.35, 9.315, 8.292], [1.873, 1.55, 11.594], [9.642, 0.107, 10.215], [0.309, 5.373, 11.019], [2.081, 4.222, 7.791], [1.308, 1.248, 7.567], [0.946, 4.78, 6.784], [2.177, 1.953, 5.183], [1.516, 3.118, 11.706], [8.712, 1.345, 7.89], [6.395, 9.627, 10.595], [7.343, 9.203, 6.83], [6.665, 4.953, 6.29], [6.013, 1.835, 12.24], [1.139, 9.95, 5.703], [4.952, 10.118, 11.166], [3.912, 5.43, 9.492], [8.544, 0.18, 9.014], [5.803, 9.532, 7.222], [6.145, 2.661, 7.76], [0.892, 7.412, 6.442], [7.179, 6.339, 8.449], [7.399, 3.939, 12.752], [1.406, 3.74, 9.183], [9.673, 0.452, 11.857], [2.012, 0.276, 8.678], [4.918, 3.121, 5.445], [2.974, 5.087, 10.798], [10.025, 1.533, 5.601], [1.904, 0.955, 10.106], [9.52, 8.463, 17.436], [5.16, 4.437, 9.37], [3.613, 2.255, 5.956], [4.674, 6.792, 9.84], [9.236, 9.852, 12.9], [2.064, 9.637, 22.968], [9.07, 7.965, 24.098], [0.331, 5.529, 22.49], [0.167, 6.112, 20.459], [9.081, 2.547, 21.882], [8.877, 1.779, 17.016], [9.08, 4.539, 22.995], [4.105, 5.523, 18.656], [5.583, 7.939, 20.299], [7.321, 6.72, 24.226], [3.483, 1.435, 17.94], [7.353, 1.078, 21.717], [5.568, 1.573, 23.672], [1.816, 1.877, 19.914], [5.453, 9.849, 19.035], [7.404, 8.977, 20.496], [2.043, 9.875, 19.326], [5.565, 1.707, 20.041], [3.811, 0.238, 23.505], [7.312, 0.237, 23.517], [5.568, 7.974, 24.092], [3.89, 8.965, 20.776], [3.822, 3.616, 21.444], [7.231, 1.078, 17.78], [7.922, 3.527, 16.616], [3.823, 9.16, 24.808], [7.458, 6.3, 20.524], [9.071, 1.569, 23.688], [0.76, 5.622, 18.514], [0.255, 0.326, 19.701], [3.823, 0.428, 19.68], [3.831, 5.532, 22.488], [3.973, 6.281, 20.608], [2.07, 1.573, 23.67], [2.281, 7.004, 18.775], [2.059, 7.066, 22.291], [8.162, 9.398, 14.558], [3.705, 1.092, 21.672], [0.261, 1.223, 17.784], [1.91, 8.439, 14.18], [2.07, 2.651, 21.873], [5.581, 4.546, 22.985], [8.444, 8.268, 16.258], [0.31, 0.235, 23.515], [5.561, 7.065, 22.286], [3.82, 6.718, 24.229], [10.398, 3.892, 18.032], [0.316, 9.155, 24.817], [1.258, 6.088, 16.472], [7.122, 0.446, 19.683], [7.31, 9.158, 24.817], [9.209, 9.551, 18.629], [2.08, 4.543, 22.987], [0.321, 6.714, 24.235], [7.353, 3.62, 21.378], [7.336, 5.53, 22.488], [0.288, 3.585, 21.482], [6.332, 5.397, 15.127], [6.28, 9.459, 14.805], [5.57, 9.638, 22.956], [5.845, 4.063, 16.473], [0.197, 8.878, 20.67], [1.812, 2.565, 17.948], [9.035, 7.74, 20.338], [5.566, 2.637, 21.879], [2.067, 7.969, 24.097], [1.978, 0.428, 15.413], [2.375, 4.36, 18.777], [0.225, 1.012, 21.675], [9.074, 7.062, 22.29], [9.064, 9.633, 22.971], [2.135, 8.074, 20.412], [8.286, 7.344, 13.454], [5.033, 4.036, 13.398], [5.146, 2.698, 15.346], [3.559, 8.933, 16.413], [2.192, 3.376, 16.011], [2.957, 7.512, 12.205], [8.596, 5.09, 14.452], [7.997, 4.362, 19.085], [0.538, 4.689, 14.268], [7.176, 8.972, 11.826], [1.942, 4.973, 15.246], [5.562, 7.474, 16.114], [5.424, 7.109, 18.532], [8.758, 0.618, 15.473], [5.659, 4.268, 18.52], [8.969, 1.664, 19.826], [5.144, 0.541, 16.324], [9.554, 7.053, 18.332], [1.963, 9.258, 15.728], [3.116, 5.562, 13.991]]}, "structure_after_r2SCAN": {"cell_angstrom": [10.5, 10.5, 30.0], "elements": "Si O Si O O O O Si Si Si O Si Si O O O O O Si O O O Si Si O O Si O O Si Si O Si O O O O O Si O O Si O O O O O Si Si O O O O Si Si O O O O O O Si Si O O O O Si O Si O O O Hf Hf O Hf Hf O Hf Hf O O O O O O O O O Hf Hf Hf O O O O O O O Hf Hf Hf Hf O O O O Hf O O O Hf O O Hf O O O O O Hf O O O O O Hf O O O O Hf O Hf Hf Hf Hf O O O O O Hf O Sr O O O Sr Sr Sr O O Mo Sr O O O O Sr O Mo O", "tags": "11111001000011011001110101010110000100111000010100101100000111001011101122211121121121111122211112121112121211111212221211212212111211111211122111111111111111111111", "positions_angstrom": [[6.32, 6.911, 9.696], [0.493, 8.722, 16.723], [1.476, 4.33, 10.68], [3.405, 1.447, 12.207], [7.139, 0.362, 9.851], [4.228, 0.771, 6.13], [3.615, 0.023, 8.485], [0.146, 6.856, 10.255], [8.544, 1.323, 6.246], [1.654, 8.799, 6.75], [7.317, 7.693, 6.227], [6.32, 3.353, 6.282], [8.027, 7.527, 11.875], [7.217, 3.063, 10.209], [10.498, 6.438, 8.671], [6.917, 6.496, 11.147], [9.254, 7.477, 10.823], [3.289, 8.769, 6.581], [4.272, 9.977, 7.1], [6.285, 8.497, 9.485], [0.737, 0.728, 12.313], [4.129, 5.288, 16.567], [1.027, 1.058, 5.961], [5.88, 2.99, 9.312], [3.034, 5.487, 8.147], [4.77, 2.024, 9.997], [7.544, 6.204, 6.87], [1.415, 7.708, 10.617], [8.376, 9.32, 8.11], [4.8, 1.236, 11.409], [7.487, 2.681, 11.792], [3.107, 3.1, 7.256], [0.102, 6.146, 7.092], [7.594, 2.522, 5.697], [7.888, 10.376, 5.83], [8.782, 1.748, 11.938], [9.104, 5.886, 6.563], [1.35, 9.315, 8.292], [1.888, 1.547, 11.593], [9.667, 0.084, 10.185], [0.314, 5.368, 11.012], [2.081, 4.222, 7.791], [1.308, 1.248, 7.567], [0.946, 4.78, 6.784], [2.177, 1.953, 5.183], [1.498, 3.105, 11.694], [8.712, 1.345, 7.89], [6.4, 9.624, 10.592], [7.343, 9.203, 6.83], [6.665, 4.953, 6.29], [6.056, 1.867, 12.227], [1.139, 9.95, 5.703], [4.98, 10.142, 11.184], [3.914, 5.42, 9.491], [8.544, 0.18, 9.014], [5.803, 9.532, 7.222], [6.145, 2.661, 7.76], [0.892, 7.412, 6.442], [7.179, 6.339, 8.449], [7.529, 3.938, 12.734], [1.404, 3.738, 9.175], [9.708, 0.414, 11.83], [2.012, 0.276, 8.678], [4.918, 3.121, 5.445], [2.978, 5.063, 10.789], [10.025, 1.533, 5.601], [1.916, 0.967, 10.097], [9.543, 8.36, 17.375], [5.17, 4.438, 9.366], [3.613, 2.255, 5.956], [4.672, 6.781, 9.839], [9.267, 9.795, 12.844], [2.086, 9.476, 22.879], [9.092, 7.805, 24.009], [0.353, 5.368, 22.401], [0.167, 5.945, 20.367], [9.104, 2.397, 21.806], [8.92, 1.713, 16.986], [9.102, 4.378, 22.907], [4.122, 5.399, 18.574], [5.616, 7.796, 20.228], [7.343, 6.56, 24.137], [3.509, 1.301, 17.857], [7.385, 0.924, 21.625], [5.591, 1.412, 23.584], [1.836, 1.749, 19.824], [5.495, 9.711, 18.944], [7.436, 8.833, 20.417], [2.072, 9.741, 19.255], [5.591, 1.563, 19.956], [3.834, 0.077, 23.416], [7.335, 0.076, 23.428], [5.59, 7.813, 24.003], [3.921, 8.828, 20.69], [3.844, 3.465, 21.357], [7.258, 0.994, 17.699], [7.941, 3.456, 16.551], [3.845, 8.999, 24.719], [7.474, 6.155, 20.436], [9.093, 1.408, 23.6], [0.778, 5.486, 18.437], [0.289, 0.194, 19.615], [3.863, 0.281, 19.595], [3.853, 5.371, 22.4], [3.994, 6.139, 20.519], [2.092, 1.412, 23.582], [2.284, 6.876, 18.701], [2.082, 6.906, 22.203], [8.203, 9.355, 14.531], [3.725, 0.941, 21.586], [0.31, 1.098, 17.702], [1.891, 8.355, 14.146], [2.094, 2.497, 21.795], [5.603, 4.385, 22.896], [8.471, 8.173, 16.19], [0.332, 0.074, 23.426], [5.583, 6.905, 22.197], [3.843, 6.558, 24.14], [10.411, 3.765, 17.908], [0.338, 8.994, 24.728], [1.276, 5.98, 16.393], [7.154, 0.308, 19.59], [7.332, 8.998, 24.728], [9.215, 9.456, 18.547], [2.102, 4.382, 22.898], [0.343, 6.554, 24.146], [7.373, 3.468, 21.296], [7.358, 5.369, 22.399], [0.313, 3.432, 21.405], [6.4, 5.381, 15.072], [6.325, 9.423, 14.749], [5.592, 9.478, 22.867], [5.892, 4.018, 16.383], [0.213, 8.735, 20.58], [1.852, 2.436, 17.865], [9.054, 7.593, 20.268], [5.584, 2.48, 21.8], [2.089, 7.808, 24.008], [2.006, 0.357, 15.333], [2.393, 4.235, 18.692], [0.247, 0.862, 21.586], [9.096, 6.902, 22.201], [9.086, 9.472, 22.882], [2.16, 7.943, 20.339], [8.308, 7.301, 13.424], [5.158, 4.137, 13.318], [5.205, 2.692, 15.212], [3.585, 8.873, 16.341], [2.265, 3.285, 15.935], [2.965, 7.467, 12.214], [8.709, 5.086, 14.485], [8.005, 4.221, 19.026], [0.635, 4.587, 14.188], [7.182, 8.947, 11.806], [2.019, 4.888, 15.186], [5.597, 7.434, 16.087], [5.443, 6.984, 18.456], [8.815, 0.55, 15.436], [5.665, 4.14, 18.428], [8.997, 1.552, 19.722], [5.162, 0.527, 16.214], [9.583, 6.944, 18.244], [1.98, 9.193, 15.681], [3.181, 5.534, 13.932]]}, "run_times": ["melt and quench of 2 cells with the learned potential PET-MAD, 64 runs (164 atoms): 2,013 to 4,847 s each on 4 vCPUs (AMD EPYC, Intel Xeon).", "r²SCAN relaxation, 128 runs (164 atoms): 104 to 1,006 s each on 16 vCPUs (AMD EPYC, Intel Xeon).", "HSE06 single point, 4 runs (164 atoms): 482 to 941 s each on 16 vCPUs (AMD EPYC, Intel Xeon)."]}